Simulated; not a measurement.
{"formula": "MgMoO4", "space_group": "C2/c", "property": "orbital make-up of the electronic states", "method": {"name": "r²SCAN+rVV10, with Löwdin's projections of the states", "program": "our DFT code", "known_error": "In our tests on 61 crystals, our DFT code and VASP agreed within 0.05 eV on a centre and 1 point on a share nine times in ten, but another choice of orbitals often changes a share by 10 to 60% of itself, and typically moves a centre by 0.1 eV, or by 0.3 for an early metal's d and 0.7 for a metal's p."}, "notes": ["Our DFT code projects the states on free atoms' orbitals, made orthogonal by Löwdin's method, and our own script averages over energy, so counts and shares are approximate.", "A shell's centre is the mean energy of the middle 80% of its filled states, over all its element's atoms, and its marks are the means around their 10% and 90% points. Its count includes its share of the bonds, so a formally empty shell has one too.", "What a shell has below the lowest energy that is counted, as in the 2s bands of N, O and F, is left out, so its count can be short.", "Energies are from the valence-band top, and states are counted down to −12 eV. A shell may have gaps between its marks, so its centre is a mean and needn't be a level. Weight in a distant band can pull a mark far out, and the centre too.", "The shares of the highest filled and the lowest empty state are means over any states that are degenerate with them. Those within 0.3 eV can differ, since a flatter band nearby can outweigh that state.", "The rest of the states lies in shells that aren't named, such as most elements' outer s, or in no orbital, as between the atoms. Most metals' empty p shells aren't projected on, so their neighbours' counts and shares take in part of that weight.", "The remaining notes are on the crystal's structure and ground state.", "In a wide-gap oxide of Ti, V, Nb, Ta, Mo or W, the gap in r²SCAN+rVV10 is typically 0 to 15% below the measured edge of absorption, by our tests."], "caution": "The crystal's structure or ground state is in some doubt; see the notes after the results.", "values": {"filled_shells": {"Mo 4d": {"electrons_per_atom": 3.3, "centre_eV": -3.96, "lower_mark_eV": -5.1, "upper_mark_eV": -2.3}, "O 2p": {"electrons_per_atom": 4.9, "centre_eV": -2.2, "lower_mark_eV": -4.7, "upper_mark_eV": -0.5}}, "shares_within_0.3_eV_of_the_valence_band_top_percent": {"O 2p": 98, "Mo 4d": 1, "the rest": 2}, "shares_within_0.3_eV_of_the_conduction_band_bottom_percent": {"Mo 4d": 60, "O 2p": 29, "the rest": 10}, "shares_of_the_highest_filled_state_percent": {"O 2p": 99, "the rest": 1}, "shares_of_the_lowest_empty_state_percent": {"Mo 4d": 60, "O 2p": 27, "the rest": 13}}, "structure": {"cell": {"a": 6.279, "b": 12.014, "c": 4.828, "beta": 130.02}, "sites": [["Mg", "4e", 0, 0.0901, 0.25], ["Mo", "4e", 0, 0.5992, 0.25], ["O", "8f", 0.2171, 0.3175, 0.7317], ["O", "8f", 0.2441, 0.4587, 0.2203]], "relaxed_in": "r²SCAN+rVV10", "starting_structure": "a calculated one from the Alexandria database"}, "ground_state": {"method": "r²SCAN+rVV10", "program": "our DFT code", "energy_above_hull_meV_per_atom": 45, "magnetic_order": "none"}, "notes_on_the_results": {"notes": ["The remaining notes are on the crystal's structure and ground state.", "The crystal lies 45 meV per atom above another structure of this formula, one built by analogy with a form of ZnMoO₄, in space group P2/c.", "Another structure of this formula, a measured one (COD 2300504) in space group C2/m, lies 27 meV per atom below the crystal."]}, "run_times": {"this_property": ["Our DFT code, r²SCAN+rVV10 single point with density of states (12 atoms, 6×6×6 k-mesh, 13×13×13 k-mesh for the density of states): 20 s on 16 vCPUs (AMD EPYC)."]}}